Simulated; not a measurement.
{"formula": "Sr2AlGeP", "space_group": "P2_1/m", "property": "phonon spectrum", "method": {"name": "harmonic phonons by finite displacements in r²SCAN+rVV10", "program": "The DFT code for the forces and phonopy 4.13 for the interpolation, with our own scripts for the force constants and sums", "known_error": "In our tests of r²SCAN on insulators without moments, the highest optical frequency at Γ, without any longitudinal shift, was typically 1.3% from the measured one (91 crystals) and the entropy at 298 K 1.2% (62), with nine in ten within about 6 and 4%, but one soft polar mode was 30% too low."}, "notes": ["The force constants are from frozen waves at 8 distinct wavevectors, on a superlattice that is at least 8 Å across.", "The LO–TO splitting is from Born charges and ε∞ found by perturbation theory with r²SCAN.", "The optical frequencies at Γ are without the shift of the longitudinal modes.", "On a superlattice under 10 Å across the displacements may be off by 5% or more, since it has few of the long waves on which they rest.", "The sums over the modes are given whether or not the crystal survives to each temperature, and leave out anharmonicity and thermal expansion.", "An instability between the calculated wavevectors could be missed, as could a weak one to a uniform strain.", "The Debye temperature is that of a Debye spectrum with the same mean frequency, and can lie far from the usual one, which rests on the sound waves.", "The dispersion's lines are in the reciprocal axes of the conventional cell, and run from Γ up to the wave that doubles the primitive cell. A point with * is interpolated, which is least sure for the lowest branches, and can make a real mode imaginary. At ζ = 0 the longitudinal modes have their shift for that direction. On a superlattice under 10 Å across, a low mode with * can be off by half or more, as one was in our test of HfVGe.", "Wavevectors q are in the reciprocal axes of the conventional cell."], "caution": "The crystal's structure or ground state is in some doubt; see the notes after the results.", "values": {"has_imaginary_modes": false, "highest_frequency_cm-1": 483, "optical_frequencies_at_gamma_cm-1": [64, 66, 70, 78, 83, 89, 98, 98, 104, 106, 109, 116, 119, 143, 156, 196, 204, 228, 232, 236, 236, 250, 251, 287, 289, 462, 473], "highest_longitudinal_frequency_at_gamma_cm-1": 482, "frequencies_at_zone_boundary_cm-1": {"q = (0, 0, 1/2)": [34, 43, 45, 46, 70, 71, 84, 84, 92, 92, 93, 100, 107, 107, 124, 129, 139, 144, 200, 204, 230, 230, 236, 250, 253, 263, 288, 289, 465, 474], "q = (1/2, 0, 1/2)": [40, 41, 48, 57, 71, 81, 87, 87, 91, 94, 104, 105, 105, 109, 115, 125, 139, 146, 197, 204, 229, 231, 239, 246, 248, 253, 288, 288, 472, 482], "q = (1/2, 0, 0)": [44, 45, 55, 55, 57, 66, 86, 89, 98, 100, 105, 105, 106, 108, 116, 116, 136, 154, 197, 203, 230, 230, 236, 241, 251, 253, 287, 289, 476, 483], "q = (1/2, 1/2, 1/2)": [58, 58, 79, 79, 89, 89, 93, 93, 101, 101, 117, 117, 127, 127, 132, 132, 156, 156, 204, 204, 227, 227, 243, 243, 257, 257, 302, 302, 447, 447], "q = (1/2, 1/2, 0)": [60, 60, 78, 78, 84, 84, 93, 93, 109, 109, 111, 111, 121, 121, 137, 137, 157, 157, 205, 205, 227, 227, 244, 244, 256, 256, 303, 303, 447, 447], "q = (0, 1/2, 0)": [65, 65, 79, 79, 90, 90, 94, 94, 104, 104, 109, 109, 123, 123, 136, 136, 158, 158, 204, 204, 226, 226, 243, 243, 258, 258, 301, 301, 449, 449], "q = (0, 1/2, 1/2)": [66, 66, 78, 78, 85, 85, 96, 96, 105, 105, 110, 110, 124, 124, 135, 135, 159, 159, 204, 204, 227, 227, 244, 244, 258, 258, 301, 301, 449, 449]}, "dispersion_cm-1": {"(ζ, 0, 0)": {"ζ = 0": [0, 0, 0, 64, 66, 70, 81, 83, 89, 98, 100, 104, 106, 109, 116, 135, 143, 159, 196, 204, 228, 232, 236, 236, 251, 258, 287, 289, 473, 482], "ζ = 1/4*": [26, 28, 47, 62, 62, 66, 76, 87, 95, 99, 102, 105, 106, 107, 115, 129, 142, 155, 196, 205, 229, 231, 236, 239, 251, 255, 287, 289, 474, 482], "ζ = 1/2": [44, 45, 55, 55, 57, 66, 86, 89, 98, 100, 105, 105, 106, 108, 116, 116, 136, 154, 197, 203, 230, 230, 236, 241, 251, 253, 287, 289, 476, 483]}, "(0, ζ, 0)": {"ζ = 0": [0, 0, 0, 64, 66, 70, 78, 83, 89, 98, 101, 105, 106, 109, 116, 119, 143, 156, 196, 204, 232, 235, 236, 236, 250, 251, 289, 324, 462, 473], "ζ = 1/4*": [52, 56, 66, 71, 76, 77, 83, 88, 96, 101, 111, 114, 120, 122, 131, 135, 137, 142, 199, 204, 229, 231, 237, 242, 250, 251, 299, 317, 454, 461], "ζ = 1/2": [65, 65, 79, 79, 90, 90, 94, 94, 104, 104, 109, 109, 123, 123, 136, 136, 158, 158, 204, 204, 226, 226, 243, 243, 258, 258, 301, 301, 449, 449]}, "(0, 0, ζ)": {"ζ = 0": [0, 0, 0, 64, 66, 70, 79, 83, 89, 98, 104, 106, 109, 113, 116, 121, 143, 157, 196, 204, 228, 232, 236, 249, 251, 265, 287, 289, 465, 473], "ζ = 1/4*": [20, 24, 37, 59, 62, 71, 81, 87, 89, 96, 100, 105, 107, 107, 121, 125, 140, 151, 198, 205, 229, 231, 236, 250, 252, 264, 287, 289, 465, 474], "ζ = 1/2": [34, 43, 45, 46, 70, 71, 84, 84, 92, 92, 93, 100, 107, 107, 124, 129, 139, 144, 200, 204, 230, 230, 236, 250, 253, 263, 288, 289, 465, 474]}}, "density_of_states": {"bin_width_cm-1": 25, "percent_of_modes": [0, 3, 11, 16, 17, 11, 2, 2, 5, 16, 4, 2, 4, 0, 0, 0, 0, 1, 5, 1]}, "mean_frequency_cm-1": 172, "mean_frequency_by_element_cm-1": {"Sr": 107, "Al": 268, "Ge": 125, "P": 250}, "debye_temperature_of_the_mean_frequency_K": 329, "widest_gap_cm-1": 123, "branch_groups": [{"branches": 18, "range_cm-1": [0, 159], "kinetic_energy_percent": {"Sr": 62, "Ge": 29}}, {"branches": 2, "range_cm-1": [196, 206], "kinetic_energy_percent": {"Al": 84, "Sr": 10}}, {"branches": 6, "range_cm-1": [226, 265], "kinetic_energy_percent": {"P": 71, "Al": 12}}, {"branches": 2, "range_cm-1": [287, 324], "kinetic_energy_percent": {"Al": 77, "Ge": 17}}, {"branches": 2, "range_cm-1": [447, 483], "kinetic_energy_percent": {"Al": 59, "P": 40}}], "zero_point_energy_meV_per_atom": 31.9, "vibrational_free_energy_meV_per_atom": {"50 K": 31, "100 K": 27, "200 K": 6, "298 K": -26, "600 K": -165, "1000 K": -408}, "vibrational_entropy_J_per_K_mol_atoms": {"50 K": 4.5, "100 K": 13.0, "200 K": 26.2, "298 K": 35.1, "600 K": 51.9, "1000 K": 64.5}, "isochoric_heat_capacity_J_per_K_mol_atoms": {"50 K": 8.5, "100 K": 16.0, "200 K": 21.5, "298 K": 23.2, "600 K": 24.5, "1000 K": 24.8}, "isochoric_specific_heat_at_298_K_J_per_g_K": 0.379, "mean_on_site_force_constant_N_per_m": {"Sr": 70, "Al": 135, "Ge": 85, "P": 132}, "rms_displacement_along_one_axis_at_298_K_Å": {"Sr": 0.111, "Al": 0.105, "Ge": 0.111, "P": 0.101}, "rms_displacement_along_one_axis_at_0_K_Å": {"Sr": 0.046, "Al": 0.056, "Ge": 0.048, "P": 0.053}, "rms_displacement_by_axis_at_298_K_Å": {"Sr": {"a": 0.122, "b": 0.102, "c": 0.107}, "Al": {"a": 0.099, "b": 0.104, "c": 0.115}, "Ge": {"a": 0.112, "b": 0.091, "c": 0.13}, "P": {"a": 0.098, "b": 0.101, "c": 0.107}}}, "structure": {"cell": {"a": 7.521, "b": 4.246, "c": 9.296, "beta": 107.16}, "sites": [["Sr", "2e", 0.176, 0.25, 0.4004], ["Sr", "2e", 0.2295, 0.25, 0.9625], ["Al", "2e", 0.5078, 0.25, 0.7311], ["Ge", "2e", 0.6812, 0.25, 0.3031], ["P", "2e", 0.8235, 0.25, 0.8238]], "relaxed_in": "r²SCAN+rVV10", "starting_structure": "a calculated one from the Alexandria database"}, "ground_state": {"method": "r²SCAN+rVV10", "program": "dft", "energy_above_hull_meV_per_atom": 47, "magnetic_order": "none"}, "notes_on_the_results": {"notes": ["The zone's boundary is listed only where a wave doubles the cell. The softest mode there has 47% of its kinetic energy on Sr, 28% on Ge, 12% on Al and 12% on P, and moves the atoms mostly along a.", "The remaining notes are on the crystal's structure and ground state.", "In r²SCAN+rVV10, a gap as narrow as this crystal's is often half the real one, or less."]}, "run_times": {"this_property": ["r²SCAN+rVV10 single point, 83 runs: from 12 s to 76 s (both of those: 10 atoms, 240 k-points) on 16 vCPUs (AMD EPYC), summing to 47 min.", "r²SCAN DFPT permittivity and Born charges with their ground state (10 atoms, 84 k-points, 360-point k-mesh for the density and further k-points of its own for the field's response): 1.8 min on 16 vCPUs (AMD EPYC).", "phonopy, phonon spectrum and thermal properties from given force constants (10 atoms): 3 s on 4 vCPUs (AMD EPYC).", "phonopy, phonon density of states from given force constants (10 atoms): 2 s on 4 vCPUs (AMD EPYC).", "phonopy, phonon dispersion from given force constants (10 atoms): 2 s on 4 vCPUs (AMD EPYC).", "Together these used 13 vCPU-hours."]}}